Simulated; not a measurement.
{"reaction": "GeF4 → GeF3 + F", "what": "Loss of F from germanium tetrafluoride as a radical, in the gas", "about": "Each species is calculated as one uncharged molecule in vacuum, in its lowest form found, whatever its form in a real solid, liquid or vapour. Molecules are chosen to fill series, and some have never been made.", "series": ["Loss of F from MF4 as a radical, in the gas", "Loss of X from GeF3X as a radical, in the gas", "Loss of X from GeX4 as a radical, in the gas", "Loss of F from GeF3Z as a radical, in the gas", "Loss of F from GeFZ3 as a radical, in the gas", "Loss of F from GeFₙMe₄₋ₙ as a radical, in the gas", "Loss of F from GeFₙ(OH)₄₋ₙ as a radical, in the gas", "Loss of F from GeFₙCl₄₋ₙ as a radical, in the gas", "Loss of F from GeFₙH₄₋ₙ as a radical, in the gas", "Loss of F from GeFₙ as a radical, in the gas"], "method": {"program": "The DFT code, in Gaussian basis sets, with all electrons and scalar relativity (X2C).", "structures": "Shapes, conformers and spins were searched with the learned potential OrbMol-v2. The lowest few of each spin were then relaxed in PBE0-D3(BJ), which also gave the harmonic vibrations. That used x2c-TZVPPall on C and H, and the energies' basis on other atoms.", "energies": "Single points on those structures, each with a search for lower electronic states, in x2c-TZVPPall (quadruple zeta from K on) with added diffuse functions, and with no counterpoise correction. Open shells are unrestricted, and so is a singlet where that lowers it. Each species has the spin that is lowest in ωB97M-V, which is the main method. ωB97M(2) is a double hybrid.", "CCSD(T)": "On restricted Hartree–Fock orbitals, in x2c-TZVPPall, plus MP2's change on going to x2c-QZVPPall with added diffuse functions. Hf to Hg instead have cc-pwCVTZ-PP and cc-pwCVQZ-PP, with core potentials. The valence is correlated, with any shells just under it, and the rest is frozen. It isn't extrapolated to a complete basis.", "thermal_terms": "An ideal gas at 1 bar, of rigid rotors with PBE0-D3(BJ)'s unscaled harmonic vibrations. The entropy of modes under about 100 cm⁻¹ is damped by Grimme's formula. Only one conformer counts, so entropies and free energies of floppy molecules are rough. All the methods share these terms, and the spin–orbit shift.", "charges_and_bond_orders": "Intrinsic charges and spin populations come from the DFT code's own form of intrinsic atomic orbitals, and bond orders are Wiberg–Mayer indices in similar orbitals.", "spin_orbit_coupling": "Only degenerate radicals' first-order lowering is counted, from their PBE0 orbitals, or for a free atom from the DFT code's built-in PBE atom."}, "check_against_measurements": "On 36 measured main-group bond enthalpies (nearly all to H, halogens or alkyls, and none of them to Ga or In), ωB97M-V is off by a mean of 10 kJ/mol (3.1%), and passes the marks that were set beforehand. Its changes between like molecules are 18% off, and 40 of the 40 clear ones have the right sign. The other methods' mean errors are PBE0-D3(BJ) 4.7% on 39, r²SCAN-D4 5.4% on 39, ωB97M(2) 3.3%, CCSD(T) 3.3% on 38. Cases that the two ωB97M functionals were probably fitted to don't count for those.", "check_of_the_search": "Of 139 random reactions that were searched again, with 2.5 times the effort and other random starts, 0 of 263 species and 2 of 32 saddles came out over 4 kJ/mol lower. The largest fall in a barrier was 41 kJ/mol (13%). The reaction enthalpies moved by a mean of 0.1 kJ/mol (0.04%). That leaves out 1 whose repeat hadn't ended.", "products_less_reactants": {"enthalpy_at_298_K_kJ_per_mol": {"ωB97M-V": 507.8, "PBE0-D3(BJ)": 498.4, "r²SCAN-D4": 505.4, "ωB97M(2)": 516.2, "CCSD(T)": 526.0}, "agreement": "The 5 values agree on its sign. They span 28 kJ/mol, or 5% of ωB97M-V's.", "its_parts_kJ_per_mol": {"ωB97M-V electronic energy": 514.4, "spin–orbit shift": -1.7, "PBE0-D3(BJ) zero-point energy": -9.0, "heating to 298 K": 4.0}, "PBE0-D3(BJ)_entropy_at_298_K_J_per_mol_K": 156, "ωB97M-V_Gibbs_energy_at_1_bar_kJ_per_mol": {"298 K": 461, "500 K": 430, "700 K": 398}, "D3(BJ)_dispersion's_part_of_PBE0's_value_kJ_per_mol": 1.5}, "the_broken_bond_in_PBE0-D3(BJ)": {"ligand": "F", "distances_Å": {"Ge–F": 1.686}, "bond_order": 0.72, "relaxed_force_constant_N_per_m": 540, "ligand's_intrinsic_charge_e": -0.51, "ligand's_Bader_charge_e": -0.68, "electronic_energy_to_part_the_unrelaxed_fragments_kJ_per_mol": 511, "their_relaxation_afterwards_kJ_per_mol": {"the rest": -7, "the ligand": 0}}, "ceilings_on_the_rate": {"method": "A rough ceiling, as no path was searched: the equilibrium constant, times the rate at which the two products would rejoin if every collision of hard spheres 5 Å across did so, and at most kT/h. A barrier to rejoining, a change of spin or the need to line up makes the real rate lower, perhaps by powers of ten. It's the forward rate alone, in the high-pressure limit, so a small molecule at a reactor's pressure can be far slower, and a surface far faster. The rates aren't checked against measurements, and an error of 10 kJ/mol changes one 8-fold at 300 °C. The methods share their entropies, whose error can be tenfold too, and isn't in the spread.", "200 °C": {"log10_of_the_rate_per_s": {"ωB97M-V": -37.9, "PBE0-D3(BJ)": -36.9, "r²SCAN-D4": -37.7, "ωB97M(2)": -38.9, "CCSD(T)": -39.9}, "spread_across_methods_in_powers_of_ten": 3.0, "in_ωB97M-V": {"set_by": "the products' parting", "ΔH_kJ_per_mol": 509, "log10_of_the_prefactor_of_exp(−ΔH/RT)_per_s": 18.2}}, "300 °C": {"log10_of_the_rate_per_s": {"ωB97M-V": -28.2, "PBE0-D3(BJ)": -27.3, "r²SCAN-D4": -28.0, "ωB97M(2)": -28.9, "CCSD(T)": -29.8}, "spread_across_methods_in_powers_of_ten": 2.5, "in_ωB97M-V": {"set_by": "the products' parting", "ΔH_kJ_per_mol": 509, "log10_of_the_prefactor_of_exp(−ΔH/RT)_per_s": 18.2}}, "400 °C": {"log10_of_the_rate_per_s": {"ωB97M-V": -21.3, "PBE0-D3(BJ)": -20.6, "r²SCAN-D4": -21.1, "ωB97M(2)": -22.0, "CCSD(T)": -22.7}, "spread_across_methods_in_powers_of_ten": 2.1, "in_ωB97M-V": {"set_by": "the products' parting", "ΔH_kJ_per_mol": 509, "log10_of_the_prefactor_of_exp(−ΔH/RT)_per_s": 18.2}}}, "species": [{"species": "GeF4", "name": "germanium tetrafluoride", "formula": "F4Ge", "spin": "singlet", "starts_relaxed": {"by the learned potential": 16, "by DFT, until clearly higher": 3}, "in_PBE0-D3(BJ)": {"bonds_to_the_centre": [{"ligand": "F", "count": 4, "distances_Å": {"Ge–F": 1.686}, "bond_order": 0.72, "relaxed_force_constant_N_per_m": 540, "ligand's_intrinsic_charge_e": -0.51}], "angles_degrees": {"F–Ge–F": [109]}, "centre's_charge_e": {"intrinsic": 2.05, "Bader": 2.73}, "dipole_moment_D": 0.0, "highest_filled_level_eV": -12.75, "orbital_gap_eV": 10.66, "zero_point_energy_kJ_per_mol": 25.7, "entropy_at_298_K_J_per_mol_K": 303, "strongest_harmonic_infrared_bands_[cm⁻¹,km/mol]": [[265, 124], [795, 334]], "atoms_Å": "Ge 0.000 0.000 0.000; F 1.228 -0.919 -0.701; F 0.504 1.603 0.133; F -0.352 -0.608 1.533; F -1.380 -0.076 -0.965"}}, {"species": "GeF3", "name": "germanium trifluoride", "formula": "F3Ge", "spin": "doublet", "⟨S²⟩_in_ωB97M-V": 0.753, "starts_relaxed": {"by the learned potential": 16, "by DFT, until clearly higher": 3}, "in_PBE0-D3(BJ)": {"bonds_to_the_centre": [{"ligand": "F", "count": 3, "distances_Å": {"Ge–F": 1.717}, "bond_order": 0.75, "relaxed_force_constant_N_per_m": 444, "ligand's_intrinsic_charge_e": -0.51}], "angles_degrees": {"F–Ge–F": [107]}, "centre's_charge_e": {"intrinsic": 1.53, "Bader": 2.05}, "centre's_intrinsic_spin_population": 0.71, "dipole_moment_D": 2.11, "highest_filled_level_eV": -8.82, "orbital_gap_eV": 3.75, "zero_point_energy_kJ_per_mol": 16.8, "entropy_at_298_K_J_per_mol_K": 300, "strongest_harmonic_infrared_bands_[cm⁻¹,km/mol]": [[208, 19], [261, 34], [690, 32], [719, 237]], "atoms_Å": "Ge 0.000 0.000 0.000; F -0.896 -1.464 -0.061; F -1.144 1.279 -0.061; F 0.727 0.066 1.554"}}, {"species": "F", "name": "fluorine atom", "formula": "F", "smiles": "[F]", "spin": "doublet", "⟨S²⟩_in_ωB97M-V": 0.752}], "run_times": ["search over shapes, conformers and spins, with the learned potential OrbMol-v2, 2 runs (4 to 5 atoms): 15 to 17 s each on 4 vCPUs (AMD EPYC).", "PBE0-D3(BJ) relaxations and vibrations, in the DFT code, 3 runs (1 to 5 atoms): 4 to 157 s each on 4 vCPUs (AMD EPYC).", "single points in four functionals, with PBE0's charges and bond orders, in the DFT code, 3 runs (1 to 5 atoms): 3 to 42 s each on 4 vCPUs (AMD EPYC).", "CCSD(T) in a triple-zeta basis, and MP2 in a quadruple-zeta one, in the DFT code, 2 runs (4 to 5 atoms): 12 to 35 s each on 8 vCPUs (AMD EPYC).", "CCSD(T) in a triple-zeta basis, and MP2 in a quadruple-zeta one, in the DFT code (1 atoms): 4 s on 4 vCPUs (AMD EPYC).", "PBE0-D3(BJ) single points of the two unrelaxed fragments, in the DFT code (4 atoms): 6 s on 4 vCPUs (AMD EPYC)."]}